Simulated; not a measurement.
{"formula": "ScAg4", "space_group": "I4/m", "property": "surface energy and work function", "of": {"face": "(1 0 1)", "termination": "Ag, with Ag at 0.70 Å and Sc at 1.39 Å beneath it as cut"}, "method": {"name": "r²SCAN on a slab", "program": "dft", "known_error": "In our r²SCAN tests, work functions were 0.2 eV too low on average and up to 0.7 (37 faces of 16 crystals), and five elements' mean surface energies within 21% of measurement; compounds' are untested."}, "notes": ["The surface stress is rough: in our test on one face of a metal, it went from 0.8 to 1.9 N/m with the mesh and the thickness.", "The cut breaks 35.1 Ag–Ag (2.91 to 2.96 Å) and 15.6 Sc–Ag (2.92 Å) bonds per nm², for the two new faces together.", "The slab is bare and stoichiometric. A learned potential (PET-OMat) chose its cut and starting positions, from which r²SCAN relaxed it. A reconstruction may have been missed, and no other thickness was tried."], "values": {"surface_energy_J_per_m2": 1.44, "work_function_eV": 4.23, "tensile_surface_stress_averaged_over_directions_N_per_m": 0.8, "outer_atoms_move_out_from_slab_middle_A": {"Ag": -0.1}}, "structure": {"cell": {"a": 6.604, "c": 4.069}, "sites": [["Sc", "2a", 0, 0, 0], ["Ag", "8h", 0.1997, 0.4003, 0]], "relaxed_in": "r²SCAN", "starting_structure": "a measured one from the Crystallography Open Database", "slab": {"atoms": 25, "thickness_A": 17.3, "surface_cell": {"a": 5.09, "b": 5.09, "gamma": 80.8}}}, "ground_state": {"method": "r²SCAN", "program": "dft", "energy_above_hull_meV_per_atom": 0, "magnetic_order": "none"}, "run_times": {"this_property": ["The learned potential PET-OMat, first guess at the structure, which DFT may not use (5 atoms): 7 s on 4 vCPUs (Intel Xeon).", "The learned potential PET-OMat, screening and relaxations of candidate slabs, 3 runs (at most 112 atoms): from 30 s (1 face) to 3.5 min (15 faces) on 16 vCPUs, summing to 4.6 min.", "r²SCAN relaxation in a fixed cell, 3 runs (cell with vacuum, 4 steps): from 22 s (15 atoms, 81 k-points) to 67 s (25 atoms, 64 k-points) on 16 vCPUs (Intel Xeon), summing to 2.4 min.", "r²SCAN single point, 4 runs: from 10 s (5 atoms, 14×14×14 k-mesh) to 83 s (30 atoms, 88 k-points, cell with vacuum) on 16 vCPUs (Intel Xeon), summing to 3.0 min.", "r²SCAN single point, 2 runs (5 atoms): 93 s (2,299 k-points) and 1.7 min (2,464 k-points) on 4 vCPUs (Intel Xeon).", "Together these used 2.9 vCPU-hours.", "These runs were for 3 cuts of its faces together."]}}